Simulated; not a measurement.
{"formula": "C15H17NO2", "space_group": "P-1", "property": "band gap", "method": {"name": "HSE06, without phonons or spin–orbit coupling, but for the values that name the coupling", "program": "dft", "known_error": "In our tests on crystals of molecules or rare-gas atoms, HSE06's gap was 2 to 4.6 eV narrower than our G₀W₀'s and 3.8 narrower than one measured band gap, though 0.3 above one edge of absorption."}, "notes": ["Coordinates of k are in the reciprocal axes of the conventional cell."], "structure": {"cell": {"a": 7.172, "b": 7.13, "c": 13.165, "alpha": 92.18, "beta": 90.79, "gamma": 117.46}, "sites": [["C", "2i", 0.0529, 0.2329, 0.4127], ["C", "2i", 0.0999, 0.4875, 0.639], ["C", "2i", 0.1634, 0.83, 0.5723], ["C", "2i", 0.1808, 0.4254, 0.3757], ["C", "2i", 0.1841, 0.3394, 0.6674], ["C", "2i", 0.2161, 0.8776, 0.8816], ["C", "2i", 0.2207, 0.9982, 0.0648], ["C", "2i", 0.2244, 0.8501, 0.9935], ["C", "2i", 0.2295, 0.9718, 0.1687], ["C", "2i", 0.2331, 0.6795, 0.6007], ["C", "2i", 0.2386, 0.6753, 0.0296], ["C", "2i", 0.2418, 0.7959, 0.2039], ["C", "2i", 0.2463, 0.6478, 0.133], ["C", "2i", 0.2596, 0.7718, 0.316], ["C", "2i", 0.301, 0.4009, 0.7712], ["H", "2i", 0.0603, 0.1765, 0.6668], ["H", "2i", 0.1382, 0.9732, 0.8644], ["H", "2i", 0.1216, 0.134, 0.4373], ["H", "2i", 0.1925, 0.382, 0.8319], ["H", "2i", 0.2094, 0.1352, 0.0384], ["H", "2i", 0.1339, 0.725, 0.8394], ["H", "2i", 0.2257, 0.0882, 0.2233], ["H", "2i", 0.2402, 0.8934, 0.36], ["H", "2i", 0.2419, 0.5583, 0.9756], ["H", "2i", 0.2553, 0.5094, 0.159], ["H", "2i", 0.2907, 0.3421, 0.6084], ["H", "2i", 0.3476, 0.4794, 0.3681], ["H", "2i", 0.375, -0.0431, 0.8528], ["H", "2i", 0.3739, 0.2994, 0.7859], ["H", "2i", 0.4156, 0.7921, 0.3378], ["H", "2i", 0.4234, 0.5654, 0.7745], ["H", "2i", 0.503, 0.8479, 0.5443], ["O", "2i", 0.2901, 0.0028, 0.5351], ["O", "2i", 0.4352, 0.7247, 0.5871], ["N", "2i", 0.1084, 0.563, 0.3501]], "relaxed_in": "r²SCAN+rVV10", "starting_structure": "a measured one from the Crystallography Open Database"}, "values": {"band_gap_eV": 4.28, "gap_type": "direct", "valence_top_at": "zone-boundary point k = (0.5, 0, −0.5)", "conduction_bottom_at": "zone-boundary point k = (0.5, 0, −0.5)", "least_direct_gap_eV": 4.28, "band_gap_with_spin_orbit_eV": 4.28}, "ground_state": {"method": "r²SCAN+rVV10", "program": "dft", "energy_above_hull_meV_per_atom": 147, "band_gap_eV": 3.46, "magnetic_order": "none"}, "notes_on_the_results": {"notes": ["The conduction bands are as low at the zone-boundary point k = (0.5, 0, 0), to within 0.01 eV.", "Spin–orbit coupling doesn't change the gap in r²SCAN on this structure, and so is taken not to change HSE06's.", "The remaining notes are on the crystal's structure and ground state.", "Its volume ends 6% smaller than in the measured structure from which it began. The calculation leaves out thermal and zero-point expansion."]}, "run_times": {"this_property": ["HSE06 single point with band energies (70 atoms, 12 k-points, bands at 6 k-points): 23 s on 16 vCPUs (AMD EPYC).", "r²SCAN single point, 2 runs (70 atoms): 7 s (18 k-points) and 18 s (80 k-points) on 16 vCPUs (AMD EPYC).", "r²SCAN single point with band energies, 2 runs (70 atoms, 18 k-points): 10 s (bands at 30 k-points) and 22 s (bands at 90 k-points) on 16 vCPUs (AMD EPYC).", "r²SCAN+SOC single point with band energies (70 atoms, 18 k-points, with a search for the band edges over many further k-points): 44 s on 16 vCPUs (Intel Xeon).", "Together these used 33 vCPU-minutes.", "Of these, the runs added for a study of the band edges with spin–orbit coupling (methods run: r²SCAN, r²SCAN+SOC) used 27 vCPU-minutes.", "A calculation may also rest on runs that weren't added for it."]}}